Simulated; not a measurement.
{"formula": "Rb4Ce3PuSe8", "space_group": "R-3m", "property": "orbital make-up of the electronic states", "method": {"name": "r²SCAN+rVV10, with Löwdin's projections of the states", "program": "our DFT code", "known_error": "In our tests on 61 crystals, our DFT code and VASP agreed within 0.05 eV on a centre and 1 point on a share nine times in ten, but another choice of orbitals often changes a share by 10 to 60% of itself, and typically moves a centre by 0.1 eV, or by 0.3 for an early metal's d and 0.7 for a metal's p."}, "notes": ["Our DFT code projects the states on free atoms' orbitals, made orthogonal by Löwdin's method, and our own script averages over energy, so counts and shares are approximate.", "A shell's centre is the mean energy of the middle 80% of its filled states, over all its element's atoms, and its marks are the means around their 10% and 90% points. Its count includes its share of the bonds, so a formally empty shell has one too.", "Energies are from the valence-band top, and states are counted down to −12 eV, or −17 for Rb 4p, Ce 5d, Pu 6d and Se 4p. A shell may have gaps between its marks, so its centre is a mean and needn't be a level. Weight in a distant band can pull a mark far out, and the centre too.", "In reality the 5f states of Pu are much changed by spin–orbit coupling and by correlation, which are left out, so their figures are only a rough guide.", "The shares of the highest filled and the lowest empty state are means over any states that are degenerate with them. Those within 0.3 eV can differ, since a flatter band nearby can outweigh that state.", "The rest of the states lies in shells that aren't named, such as most elements' outer s, or in no orbital, as between the atoms. Most metals' empty p shells aren't projected on, so their neighbours' counts and shares take in part of that weight.", "The d shells of Ce and Pu are wide enough to take in part of the neighbours' states, so their weight in the filled states can be too high.", "These states are calculated without spin–orbit coupling, which would split Ce 4f, Rb 4p and Se 4p.", "The remaining notes are on the crystal's structure and ground state.", "r²SCAN leaves the 4f electron of trivalent Ce at the Fermi level, which can make an insulator a metal. A partly filled 4f shell has several states in r²SCAN, and a calculation can end in one that is up to 0.1 eV per atom above the lowest.", "A partly filled 5f shell has several states in r²SCAN, and a calculation can end in one that is up to 0.1 eV per atom above the lowest, with another gap and another ranking of the magnetic orders.", "r²SCAN puts the filled 5f levels of plutonium too high and the empty ones too low, so the real gap may be much wider than r²SCAN's.", "r²SCAN+rVV10 can choose the wrong magnetic order, or give one to a crystal that really has none."], "caution": "The crystal's structure or ground state is in some doubt; see the notes after the results.", "values": {"filled_shells": {"Rb 4p": {"electrons_per_atom": 6.0, "centre_eV": -11.68, "lower_mark_eV": -12.1, "upper_mark_eV": -11.5}, "Ce 5d": {"electrons_per_atom": 1.7, "centre_eV": null, "lower_mark_eV": null, "upper_mark_eV": -2.4}, "Ce 4f": {"electrons_per_atom": 1.2, "centre_eV": -0.24, "lower_mark_eV": -2.1, "upper_mark_eV": 0.0}, "Pu 6d": {"electrons_per_atom": 2.0, "centre_eV": null, "lower_mark_eV": null, "upper_mark_eV": -2.5}, "Pu 5f": {"electrons_per_atom": 5.3, "centre_eV": -1.12, "lower_mark_eV": -2.4, "upper_mark_eV": -0.5}, "Se 4p": {"electrons_per_atom": 4.8, "centre_eV": -2.65, "lower_mark_eV": -3.6, "upper_mark_eV": -1.9}}, "shares_within_0.3_eV_of_the_valence_band_top_percent": {"Ce 4f": 99}, "shares_within_0.3_eV_of_the_conduction_band_bottom_percent": {"Pu 5f": 86, "Se 4p": 6, "Ce 4f": 4, "Ce 5d": 2, "the rest": 2}, "shares_of_the_highest_filled_state_percent": {"Ce 4f": 100}, "shares_of_the_lowest_empty_state_percent": {"Pu 5f": 89, "Ce 5d": 4, "Ce 4f": 3, "Se 4p": 2, "the rest": 1}, "other_spins_edge_below_the_valence_band_top_eV": 0.01, "other_spins_edge_above_the_conduction_band_bottom_eV": 0.63, "top_and_bottom_have_opposite_spins": false}, "structure": {"cell": {"a": 8.757, "c": 23.589}, "sites": [["Rb", "3a", 0, 0, 0], ["Rb", "9e", 0.5, 0, 0], ["Ce", "9d", 0.5, 0, 0.5], ["Pu", "3b", 0, 0, 0.5], ["Se", "6c", 0, 0, 0.2346], ["Se", "18h", 0.1651, 0.8349, 0.567]], "relaxed_in": "r²SCAN+rVV10", "starting_structure": "a calculated one from the Alexandria database"}, "ground_state": {"method": "r²SCAN+rVV10", "program": "our DFT code", "energy_above_hull_meV_per_atom": 0, "magnetic_order": "ferrimagnetic"}, "notes_on_the_results": {"notes": ["Part of Ce 5d lies far down, among the s bands, which pull its lower mark down to −11.5 eV, and can pull its centre too, which comes out at −3.68 eV, so neither is given as a value.", "Part of Pu 6d lies far down, among the s bands, which pull its lower mark down to −12.8 eV, and can pull its centre too, which comes out at −4.56 eV, so neither is given as a value.", "The highest energy at which Rb 4p holds most of the states is −11.27 eV, and the next band begins 6.90 eV above that.", "The remaining notes are on the crystal's structure and ground state.", "The ground state's moments on plutonium are the spins alone, without the orbital moments that spin–orbit coupling brings. The real moments on plutonium, and their order, may be quite different, or they may vanish."]}, "run_times": {"this_property": ["Our DFT code, r²SCAN+rVV10 single point with density of states (16 atoms, 4×4×4 k-mesh, 8×8×8 k-mesh for the density of states, spin-polarised): 4.6 min on 16 vCPUs (AMD EPYC)."]}}